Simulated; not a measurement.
{"film": "amorphous In–Ga–Zn oxide (In:Ga:Zn = 5:1:6)", "defect": "one added H", "series": "Added H atoms in amorphous In–Ga–Zn oxide (In:Ga:Zn = 5:1:6), from site to site", "method": "Plane-wave PAW DFT in our DFT code, at the one k-point (¼, ¼, ¼) and at the film's own fixed lattice. r²SCAN found the structures, with the middle of a smooth cutoff at 330 eV in the searches and then at 540 eV. HSE06, DD-PBE0 and HISS are single points at those structures, at 510 eV. DD-PBE0 has 1/ε∞ = 0.256 of exact exchange, by the film's calculated ε∞, and HISS is a double range-separated hybrid. An even number of electrons was relaxed without spin, and then tested for a lower magnetic state in r²SCAN, but in the hybrids only at saddles with a narrow gap. \"HSE06, relaxed\" is no single point, but has each structure converged again in HSE06. At each charge DFT relaxed starting structures about the site, and for a full shell that stayed there a learned potential proposed more. The lowest form at the site was taken, which needn't be the lowest in the cell. Where hops were searched, it then settled, step by step, into any lower minimum that it reaches with its electrons kept, either over less than 0.2 eV or, if that minimum is no hop away, by a way no higher than its lowest hop. Values are for the settled form unless they say otherwise. H was searched throughout one sphere, of radius 3.5 Å about an O, so its forms lie at different places. At +1 it's a hydroxyl. At −1 it was searched as H⁻ on metal, and separately as a hydroxyl beside two electrons that metals trap within 4.2 Å of the H, and a level takes the lower of those in each method unless it says otherwise. That second search mostly began by drawing two metals together as the O between them made way. It had no learned potential, hops or settling, so how fast its form arises is unknown, and charge 0 wasn't started from it. A formation energy has the Fermi level at the conduction edge, counts O from ½O₂ and H from ½H₂ at rest, and has Kumagai and Oba's correction for a charge's images. A level (q/q′) is the Fermi level at which those charges tie. Levels are counted from the same method's conduction edge in the perfect cell, with its atoms at rest, so a negative one is in the gap and a positive one in the band. That edge is at Γ, from a 2×2×2 mesh. Electrons that spread over more than a quarter of the atoms are the band's, and give no value. Atoms' shares and charges, lengths and harmonic wavenumbers are r²SCAN's. A free energy adds the ideal gas and three modes for each atom that comes or goes, and no other change in the film's vibrations or edges. To see whether the glass itself had relaxed, each full shell's form was undone, with any missing O put back in the best of up to 25 holes. A form one hop away wasn't, and may include such a gain. It's the end of one of the lowest few hops, and others may end lower. In, Ga and Zn count as bonded to O within 2.65, 2.35 and 2.5 Å, and to H within 2.45, 2.2 and 2.25. A bond to O is broken or made if it passes that by 0.15 Å on both sides. Coordinates are in Å from the O, the vacant site, the H or the middle of two H.", "film's_making": "The film is modelled by 7 cubic, periodic and stoichiometric cells of 162 atoms, with no surface and no hydrogen of their own. A learned potential cooled each from a melt, at 10 K/ps from 1,900 to 700 K, at no pressure. 1 more of this film's cells was dropped for beginning to crystallise. r²SCAN relaxed the cells to zero pressure, though a cube keeps a shear stress of about 1 GPa, and aged them: it put a vacancy (neutral, and +2) or a proton at each O, or a hydride beside each metal atom, relaxed, undid that and relaxed again, and kept any form that was over 0.04 eV lower with no O–O or metal–metal bond. A wider search can still find lower ones. A sputtered or ALD film isn't made so, and its structure may differ.", "known_errors": "At 34 sites r²SCAN's search was repeated with twice the effort and another seed. Of their 60 forms, 49 kept their energy within 0.05 eV. Seven came out lower, by up to 0.4 eV (about 30% of r²SCAN's gap), and four higher, by up to 0.75. Forms in five compositions were relaxed again in cells eight times as large, in r²SCAN at the lower cutoff and with no new search. Some bare vacancies then gave their electrons to the band, and fell by 0.4 to 1.5 eV (30% of r²SCAN's gap or more), so the small cell can hold forms that a film wouldn't. They were all three neutral ones whose filled level lay within 0.3 eV of the conduction edge, three of 13 from there to 0.7, and seven of nine at +1 within 0.6, but none of 13 deeper forms. With electrons kept at the defect, 39 levels moved by 0.05 eV (root mean square; 4% of that gap), and 81 formation energies by 0.06, but 20 others, in which more than five atoms move over 0.5 Å, by 0.18 (15%). At the same structures, 16 r²SCAN levels differed in VASP by 0.04 eV, and 40 formation energies by 0.07 (root mean squares; 3 and 5% of the gap). From each method's conduction edge, 29 levels lay on average 0.57 eV higher in r²SCAN than in the RPA with G₀W₀'s edge, and 0.40 higher in HSE06 (19 and 14% of G₀W₀'s gap). DD-PBE0's and HISS's differed from the RPA's by 2 and 5% of it (root mean squares), though their gaps are 17% wider. Those tests were made before the hydroxyl was searched at −1. With about twice the starts its energy stayed within 0.05 eV at 17 of 24 sites, fell at six, by up to 0.3 eV (about 25% of r²SCAN's gap), and rose at one, by 0.4. A site then also starts from the whole cell's other minima, which lowered about one in eight, by a median of 0.3 eV and up to 1.2. Others may be missed by as much. In cells eight times as large, 20 forms with two electrons trapped beside one H were relaxed again too. Five of the nine whose filled level lay over r²SCAN's conduction edge or within 0.3 eV of it gave them to the band, but none of 11 deeper ones. With their electrons kept, their levels moved by 0.05 eV (root mean square; 3% of r²SCAN's gap). With the hydroxyl, 13 r²SCAN levels differed in VASP by 0.02 eV (2% of the gap), and 11 lay on average 0.57 eV over the RPA's, HSE06's 0.36 over, DD-PBE0's 0.04 under and HISS's 0.06 over (19, 12, 1 and 2% of G₀W₀'s gap). The correction for images puts its whole charge at the H, which by a model of two point charges lowers its level by about 0.02 eV.", "lab_check": "We found no measured thermodynamic level or formation energy of this defect in an amorphous film, so those and their trends with composition are unchecked. r²SCAN and HSE06 make H a shallow donor in crystalline ZnO, In₂O₃ and β-Ga₂O₃, as H or muonium is observed to be, while DD-PBE0 and HISS put its (+1/−1) level 0.3 eV under β-Ga₂O₃'s conduction edge. In dense amorphous InGaZnO₄ each method makes the lowest H⁺ stabler than the lowest H⁻ up to the conduction edge, in all eight cells, and in HSE06 no neutral atom was stable at any of 58 sites, as measured carriers and muons imply. A hydroxyl beside two trapped electrons, which was searched after that check, is stabler than the cell's lowest H⁺ at the edge in one of them in DD-PBE0 and HISS, and in none in r²SCAN or HSE06. With no bar set, H⁻'s filled level there (at the 50 or so sites where it stood out from the valence band) was on average 27% shallower in HSE06 than a measured state that grows with H but may be OH's, and 3 to 6% deeper in HISS and DD-PBE0. Five of hydrogen's harmonic wavenumbers in crystalline ZnO and In₂O₃ were 5.3% from measured ones in r²SCAN (root mean square, with the stretches' anharmonicity taken out), which just misses our bar of 5%. HSE06's gap of amorphous InGaZnO₄ is 21% under measured ones, and DD-PBE0's and HISS's are 8 to 9% over.", "cell": {"atoms": "In30 Ga6 Zn36 O90", "side_Å": 12.76, "film's_density_g/cm³": 6.14}, "site": "cell 2, site 145, an O that was chosen at random, apart from its cell's others", "cell's_gap_eV": {"r²SCAN": 1.1, "HSE06": 2.17, "DD-PBE0": 2.92, "HISS": 3.07, "HSE06, relaxed": 2.24}, "calculated_static_permittivity_in_the_correction": 13.6, "charges": [{"charge": "+1", "starting_structures": "52, of which 15 went to another place or bonding", "hydrogen_is": "a hydroxyl", "hydrogen": [{"nearest_O_Å": 0.981, "next_O_Å": 1.83, "between_those_O_Å": 2.68, "nearest_O's_metals": "Zn at 2.05 Å (4 O), In at 2.12 Å (6 O), In at 2.65 Å (6 O)", "Bader_charge_e": 0.6}], "from_the_chosen_site_Å": 3.37, "film's_change": {"furthest_move": "Zn by 1.70 Å", "move_over_0.5_Å": "3 Zn, 6 O and 1 In", "bonds_broken": "2 In–O and 6 Zn–O", "bonds_made": "1 In–O, 1 Ga–O and 5 Zn–O"}, "atoms_within_3.5_Å_xyz": "H 0.00 0.00 0.00; O -0.36 -0.56 0.72; O 1.48 0.96 -0.48; Zn -0.76 -2.21 -0.42; In 1.63 0.94 1.60; O -0.85 -1.08 -2.08; In -1.83 0.32 1.97; Zn -0.82 0.78 -2.71; Ga 0.91 2.69 -0.84; O 2.59 -1.08 1.26; O -2.43 1.24 -1.64; O 1.09 -2.98 -0.22; O -0.07 1.27 2.94; O -2.08 2.24 1.04; Zn 2.81 -1.77 -0.63; Zn 0.82 -1.72 -2.83; O 0.74 1.85 -2.80; Zn 2.38 0.91 -2.34; O 1.16 3.09 1.14", "H's_wavenumbers_cm⁻¹": [3412, 1058, 757], "formation_energy_eV": {"r²SCAN": -1.27, "HSE06": -1.15, "DD-PBE0": -0.83, "HISS": -0.97, "HSE06, relaxed": -1.09}, "of_which_the_images'_correction_in_r²SCAN_eV": 0.1}, {"charge": "0", "searched_without": "any start from the hydroxyl beside trapped electrons, which with one electron may be a form too, and the lowest", "starting_structures": "2, of which 1 trapped their charge elsewhere in the film and 1 gave electrons to the conduction band", "no_form": "r²SCAN found none here, and the hybrids weren't tried."}, {"charge": "−1", "searched_as": "H⁻ on metal", "starting_structures": "45, of which 9 went to another place or bonding and 12 gave electrons to the conduction band", "hydrogen_is": "H on metal", "hydrogen": [{"nearest_O_Å": 2.506, "its_metals": "In at 1.89 Å (5 O), In at 2.00 Å (5 O), In at 2.18 Å (5 O)", "Bader_charge_e": -0.5}], "from_the_chosen_site_Å": 1.08, "film's_change": {"furthest_move": "O by 1.60 Å", "move_over_0.5_Å": "4 O and 1 Zn", "bonds_broken": "2 In–O and 3 Zn–O", "bonds_made": "2 In–O and 3 Zn–O"}, "atoms_within_3.5_Å_xyz": "H 0.00 0.00 0.00; In 1.05 0.21 1.56; In -0.83 -1.36 -1.21; In 0.19 1.79 -1.23; O -1.27 0.62 -2.07; O 0.70 2.33 0.71; O 2.31 -1.15 0.34; O -2.54 -1.02 0.11; O -0.98 0.39 2.54; Zn -2.55 0.50 1.31; O -0.38 -2.88 0.28; O 0.90 -1.55 -2.34; O 2.14 1.19 -2.04; O 1.12 -1.67 2.82", "H's_wavenumbers_cm⁻¹": [1500, 933, 670], "highest_filled_Kohn–Sham_level_with_over_8%_on_H,_where_near_or_over_the_valence_edge_eV": {"HSE06": -1.91, "DD-PBE0": -2.65, "HISS": -2.74, "HSE06, relaxed": -2.0}, "formation_energy_eV": {"r²SCAN": 1.27, "HSE06": 1.15, "DD-PBE0": 0.81, "HISS": 0.76, "HSE06, relaxed": 1.11}, "of_which_the_images'_correction_in_r²SCAN_eV": 0.1, "to_add_for_a_free_energy_eV": {"for its H, against 0.05 bar of H₂": {"100 °C": 0.31}}}, {"charge": "−1", "searched_as": "a hydroxyl beside two trapped electrons", "starting_structures": "100, of which 67 gave electrons to the conduction band, 3 went to another place or bonding and 7 trapped their charge elsewhere in the film", "hydrogen_is": "a hydroxyl", "hydrogen": [{"nearest_O_Å": 0.975, "next_O_Å": 2.18, "between_those_O_Å": 3.13, "nearest_O's_metals": "Zn at 1.99 Å (4 O), In at 2.28 Å (6 O), In at 2.38 Å (4 O)", "Bader_charge_e": 0.58}], "trapped_electrons": {"of_the_highest_filled_level": "In with 4 O has 16% (and gains 0.53 e), In with 4 O has 15% (and gains 0.50 e)", "closest_of_those_metals": "In–In at 2.78 Å, against 3.37 in the perfect film"}, "from_the_chosen_site_Å": 2.05, "film's_change": {"furthest_move": "O by 4.00 Å", "move_over_0.5_Å": "7 O and 2 Zn", "bonds_broken": "2 In–O and 6 Zn–O", "bonds_made": "4 In–O and 4 Zn–O"}, "atoms_within_3.5_Å_xyz": "H 0.00 0.00 0.00; O 0.26 -0.03 0.94; O -0.54 0.66 -2.00; O -2.18 -0.91 -0.08; Zn 1.56 -1.54 0.98; O 1.82 -1.47 -1.07; In -1.81 -0.33 1.84; O -1.94 1.71 0.84; In 0.00 2.23 1.65; In -2.48 0.95 -1.07; In 0.11 -2.01 -2.32; Zn 0.34 2.45 -1.83; O 0.77 3.20 -0.04; Zn 2.82 0.06 -1.84", "H's_wavenumbers_cm⁻¹": [3588, 1039, 755], "trapped_electrons'_Kohn–Sham_level_eV": {"r²SCAN": -0.61, "HSE06": -1.29, "DD-PBE0": -2.0, "HISS": -1.88, "HSE06, relaxed": -1.37}, "formation_energy_eV": {"r²SCAN": 0.25, "HSE06": 0.05, "DD-PBE0": -0.28, "HISS": -0.31, "HSE06, relaxed": -0.02}, "of_which_the_images'_correction_in_r²SCAN_eV": 0.07, "relaxed_at_+1,_in_r²SCAN_at_the_lower_cutoff": {"over_the_form_given_at_+1_eV": 1.32, "film's_furthest_atom_from_its_first_place_Å": 3.36}}], "level_(+1/−1)_from_the_conduction_edge_eV": {"r²SCAN": 0.76, "HSE06": 0.6, "DD-PBE0": 0.27, "HISS": 0.33, "HSE06, relaxed": 0.53}, "that_level_with_each_form_at_−1_eV": {"searched as H⁻ on metal": {"r²SCAN": 1.27, "HSE06": 1.15, "DD-PBE0": 0.82, "HISS": 0.87, "HSE06, relaxed": 1.1}, "searched as a hydroxyl beside two trapped electrons": {"r²SCAN": 0.76, "HSE06": 0.6, "DD-PBE0": 0.27, "HISS": 0.33, "HSE06, relaxed": 0.53}}, "stable_charge_at_the_conduction_edge,_before_any_hop": {"r²SCAN": "+1", "HSE06": "+1", "DD-PBE0": "+1", "HISS": "+1", "HSE06, relaxed": "+1"}, "those_methods_agree_on_it": true, "notes": ["At charge +1, the film doesn't go back once the defect is undone, but in r²SCAN stays 0.10 eV over where it began.", "In the first form at −1, the film doesn't go back once the defect is undone, but in r²SCAN stays 0.32 eV over where it began.", "In the second form at −1, the film doesn't go back once the defect is undone, but in r²SCAN stays 1.34 eV over where it began."], "note_on_the_runs": "A run of rough relaxations has up to four, with the time of all and the steps of the longest.", "run_times": ["rough r²SCAN relaxations of a search, in our DFT code, 30 runs (162 to 163 atoms): 41 to 460 s each on 8 vCPUs (AMD EPYC, Intel Xeon).", "relaxations with a learned potential, and not DFT, 2 runs (163 atoms): 7 to 8 s each on one shared H100.", "rough r²SCAN relaxations of a search, in our DFT code, 30 runs (162 to 163 atoms): 104 to 2,488 s each on 4 vCPUs (AMD EPYC, Intel Xeon).", "r²SCAN relaxation and single point, in our DFT code, 7 runs (162 to 163 atoms): 151 to 270 s each on 8 vCPUs (AMD EPYC, Intel Xeon).", "single points in HSE06, DD-PBE0, HISS, with the search for lower states, in our DFT code (163 atoms): 46 s on one H100.", "HSE06 relaxation and single point, in our DFT code (163 atoms): 26 s on one H100.", "r²SCAN force constants by finite differences, in our DFT code, 3 runs (163 atoms): 281 to 480 s each on 8 vCPUs (AMD EPYC, Intel Xeon).", "single points in HSE06, DD-PBE0, HISS, with the search for lower states, in our DFT code, 2 runs (162 to 163 atoms): 38 to 48 s each on one H200.", "HSE06 relaxation and single point, in our DFT code, 2 runs (162 to 163 atoms): 25 to 29 s each on one H200.", "the molecule H₂ in each method, in our DFT code (2 atoms): 73 s on one H200.", "single points in HSE06, DD-PBE0, HISS, with the search for lower states, in our DFT code (163 atoms): 1,703 s on 16 vCPUs (Intel Xeon).", "HSE06 relaxation and single point, in our DFT code (163 atoms): 1,032 s on 16 vCPUs (Intel Xeon).", "single points in r²SCAN, HSE06, DD-PBE0, HISS, with the search for lower states, in our DFT code (162 atoms): 124 s on one H200.", "single points in HSE06, with the search for lower states, in our DFT code (162 atoms): 35 s on one H200."]}